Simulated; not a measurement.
{"material": "amorphous As₂₂Se₆₁Te₁₇", "nominal_atomic_percent": {"As": 22.0, "Se": 61.0, "Te": 17.0}, "how_its_cells_were_made": "A learned potential (a NEP) cooled 6 melts of about 100 atoms (starting temperature 1200 K) at 0.7 K/ps, under 0.3 GPa, and another, PET-MAD, annealed them. VASP, in r²SCAN+rVV10 without spin, then relaxed each glass's atoms and volume at 0 K. The melts were cooled under a load, which was chosen to bring six trial glasses near their measured densities. So fast a quench leaves more disorder than a real glass has, and the composition may really crystallise or unmix.", "cell": "Number 2 of 6. One cell's values scatter about the glass's.", "atoms_in_the_cell": {"As": 22, "Se": 61, "Te": 17}, "structure": {"method": "A learned potential's quench, last relaxed in r²SCAN+rVV10 by our DFT code.", "cubic_cell_side_angstrom": 14.521, "positions_angstrom": {"As": [[14.28, 3.59, 10.98], [0.2, 6.96, 10.89], [1.26, 14.49, 1.49], [4.13, 0.56, 4.09], [14.04, 0.47, 10.44], [7.57, 13.28, 5.02], [4.68, 4.38, 11.36], [9.29, 7.1, 7.63], [9.84, 5.25, 10.46], [6.55, 9.81, 3.19], [9.25, 10.99, 7.26], [9.05, 9.71, 10.73], [12.52, 3.35, 6.02], [9.41, 14.38, 13.96], [6.4, 1.17, 1.69], [3.99, 1.1, 13.91], [6.88, 11.88, 12.29], [14.09, 11.71, 12.07], [3.56, 7.51, 12.87], [10.6, 8.29, 2.52], [8.41, 10.54, 0.42], [1.94, 12.39, 5.12]], "Se": [[13.64, 8.22, 7.42], [10.79, 12.45, 14.23], [1.08, 11.35, 3.03], [9.06, 2.28, 4.94], [3.34, 13.67, 0.65], [14.01, 13.75, 8.34], [7.1, 9.44, 12.1], [2.07, 4.1, 4.47], [4.6, 2.68, 1.13], [9.28, 6.77, 12.24], [14.35, 11.29, 14.44], [0.17, 5.17, 9.23], [4.78, 12.43, 11.33], [12.6, 2.32, 3.84], [9.64, 0.58, 1.76], [6.27, 0.19, 13.98], [12.29, 10.07, 11.79], [8.54, 11.15, 2.75], [8.43, 5.03, 13.65], [6.96, 0.2, 6.88], [1.45, 1.85, 10.21], [11.34, 12.95, 4.07], [10.22, 5.85, 2.3], [9.84, 13.48, 5.87], [2.96, 10.36, 2.04], [12.98, 8.35, 2.53], [2.04, 10.28, 6.15], [7.66, 7.76, 3.87], [4.3, 6.12, 0.17], [10.17, 8.86, 0.22], [4.25, 12.74, 4.46], [6.19, 0.48, 10.37], [6.57, 7.4, 5.91], [12.86, 6.0, 12.0], [5.94, 4.35, 3.73], [5.4, 6.65, 11.55], [11.11, 6.88, 9.24], [10.49, 9.65, 5.67], [10.58, 1.39, 12.65], [1.78, 5.96, 12.46], [7.96, 5.58, 8.94], [1.57, 10.61, 11.69], [2.57, 6.44, 1.73], [12.24, 5.52, 5.0], [6.37, 9.3, 0.82], [1.78, 0.83, 3.7], [12.12, 10.44, 9.47], [8.58, 12.1, 10.51], [8.12, 5.99, 1.23], [7.14, 2.41, 9.24], [6.98, 3.44, 11.35], [4.42, 4.36, 8.93], [13.95, 5.02, 1.08], [7.15, 11.1, 6.05], [2.94, 6.17, 8.67], [8.38, 2.56, 1.52], [10.36, 2.61, 6.86], [1.08, 2.08, 0.37], [4.3, 7.93, 7.79], [8.02, 9.09, 8.53], [12.54, 2.31, 9.87]], "Te": [[1.51, 2.86, 6.66], [11.71, 12.93, 9.05], [13.29, 7.3, 0.14], [4.0, 1.63, 6.66], [3.02, 13.7, 8.06], [12.95, 13.11, 0.99], [4.19, 5.48, 5.24], [12.98, 10.23, 5.99], [4.42, 9.75, 9.55], [5.77, 13.11, 8.7], [13.26, 0.01, 4.62], [3.42, 8.18, 3.39], [7.77, 4.52, 5.53], [11.92, 3.77, 0.12], [13.24, 1.59, 13.62], [1.93, 10.88, 8.86], [14.47, 6.49, 5.74]]}}, "density": {"method": "The volume that VASP's r²SCAN+rVV10 gave after the learned potential's quench.", "known_error": "It was about 4% under the measured density in 32 chalcogenide glasses and films.", "g_per_cm3": 4.68}, "thermal_conductivity": {"method": "Calculated by the harmonic theory of Allen and Feldman, in r²SCAN+rVV10 without spin, by our plane-wave PAW DFT code. That relaxed the cell's atoms again at its volume, to 0.003 eV/Å, and found its force constants by perturbation theory, at 300 eV and Γ. They were interpolated to 4×4×4 wavevectors. The long-ranged forces of the Born charges are left out in this cell, where the filled and empty levels at that k-point, which may be a defect's, lie within 0.5 eV, and the levels there are smeared by 0.05 eV. A mode's diffusivity sums its couplings to the others by the heat flux, and we gave that sum's delta function a Gaussian's standard deviation of 0.33 meV, which is four spacings of the lower half of the modes. The modes have Bose–Einstein statistics, and the structure is frozen at every temperature. Anharmonicity, the long free paths of sound waves, any electrons' heat and a film's interfaces are left out.", "known_error": "It usually reads low, and it failed its check on changes. For about 35 chalcogenide glasses and films at room temperature, it gave a median of about 0.75 of the measured value, and 0.6 to 1.15 for eight in ten. Most bulk selenides read about 0.7, as did Ge₂Sb₂Te₅, the best-measured film, while one laboratory's films and two Te-rich glasses mostly read high. It followed the changes among bulk Ge–Ga–Se glasses, but among like tellurides it did worse than assuming none. Other temperatures are unchecked, and many such glasses soften or crystallise below 600 K.", "at_300_k_w_per_m_k": 0.136, "along_x_y_and_z_at_300_k_w_per_m_k": [0.127, 0.149, 0.131], "by_temperature_w_per_m_k": {"100 K": 0.126, "150 K": 0.132, "200 K": 0.134, "250 K": 0.135, "300 K": 0.136, "400 K": 0.137, "500 K": 0.137, "600 K": 0.137}}, "run_times": ["r²SCAN+rVV10 relaxation, perturbation theory and Allen–Feldman sums in our DFT code (100 atoms): 1,124 s on 16 vCPUs (AMD EPYC)."]}